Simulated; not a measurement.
{"formula": "Ca5Pd2Sn", "space_group": "I4/mcm", "property": "plasma frequency and Fermi velocity", "method": {"name": "r²SCAN", "program": "The DFT code and BoltzTraP2 26.3.1", "known_error": "In our tests on 28 metals, its plasma frequencies missed the measured ones by 13% in the median and were mostly too high, most of all in the magnets Fe and FeSn, at 1.7 and 2.6 times the measured."}, "notes": ["BoltzTraP2 interpolated the bands from 851 irreducible k-points. The sums over the Fermi surface are at 300 K, without spin–orbit coupling. The plasma frequency is Drude's, unscreened. All electrons are taken to have one mean free path λ, which isn't calculated. Correlations that make electrons heavier are left out.", "These are the figures of the magnetic order that is given, and can change much with that order."], "caution": "The crystal's structure or ground state is in some doubt; see the notes after the results.", "values": {"plasma_frequency_eV": 2.38, "rms_fermi_velocity_1e5_m_per_s": 3.21, "resistivity_times_mean_free_path_1e-16_ohm_m2": 30.5, "lowest_plasma_frequency_eV": 2.19, "highest_plasma_frequency_eV": 2.46, "resistivity_times_mean_free_path_along_best_axis_1e-16_ohm_m2": 29.0, "resistivity_times_mean_free_path_along_worst_axis_1e-16_ohm_m2": 33.8, "spin_polarisation_of_current_percent": -4}, "structure": {"cell": {"a": 7.878, "c": 14.424}, "sites": [["Ca", "4c", 0, 0, 0], ["Ca", "16l", 0.1699, 0.6699, 0.137], ["Pd", "8h", 0.3765, 0.8765, 0], ["Sn", "4a", 0, 0, 0.25]], "relaxed_in": "r²SCAN", "starting_structure": "a calculated one from the Alexandria database"}, "ground_state": {"method": "r²SCAN", "program": "dft", "energy_above_hull_meV_per_atom": 6, "magnetic_order": "ferromagnetic", "kind_of_order_is_decided_in_this_method": false}, "notes_on_the_results": {"notes": ["The plasma frequency is 2.46 eV in the ab plane and 2.19 along c, with a root mean square of 2.38.", "The resistivity times λ is 29.0 × 10⁻¹⁶ Ω m² in the ab plane and 33.8 along c, with a harmonic mean of 30.5.", "The mean plasma frequency is 1.65 eV for the majority spin and 1.71 eV for the minority spin, which add in squares. In these sums the two spins have 0.36 and 0.23 states per eV and atom, with root-mean-square velocities of 2.85 and 3.71 × 10⁵ m/s. With one relaxation time, the current's spin polarisation is 4%, in favour of the minority spin.", "The remaining notes are on the crystal's structure and ground state.", "The magnetic order is undecided, since no order with opposed spins was tried. DFT often gives a metal weak moments that the real one lacks, so this one's may not be real."]}, "run_times": {"this_property": ["r²SCAN single point with band energies, 10 runs (16 atoms, 200 k-points, spin-polarised): from 28 s (bands at 27 k-points) to 2.6 min (bands at 320 k-points) on 16 vCPUs (AMD EPYC), summing to 14 min.", "BoltzTraP2, band interpolation and Boltzmann transport, 5 runs (16 atoms): from 2 s (11 bands, 27 irreducible k-points) to 8 s (12 bands, 851 irreducible k-points) on 4 vCPUs (AMD EPYC), summing to 22 s.", "Together these used 3.8 vCPU-hours."]}}